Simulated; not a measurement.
{"formula": "BiSiTe3", "space_group": "R-3", "property": "point defect", "of": {"defect": "N on Te's site"}, "method": {"name": "HSE06 supercell at one k-point, with the atoms held where r²SCAN+rVV10 left them after a search in PBEsol, and corrected for its size", "program": "VASP 6.6.1, with our DFT code for the band gap and the permittivities, and pydefect 0.10.1 for the correction"}, "notes": ["Charges from +1 to −1 were calculated, in a supercell of 50 atoms whose images lie 11.1 Å apart. There, at one mean-value k-point, away from Γ, VASP relaxed ten defect structures with PBEsol, and then, with r²SCAN+rVV10, the best at each charge that the defect held. A relaxation stops, often at its first step in the second functional, once it is predicted to gain under 4 meV more in the first or 8 meV in the second, and that gain is counted. One that runs out of steps may have up to 50 meV left. The size correction (after Kumagai and Oba) uses a static permittivity of 10 to 33 by axis.", "Only the nearest neighbours are listed, so longer bonds may be left out.", "A shallow level's depth isn't the hybrid's own, since the model takes its mass and permittivity from the study in r²SCAN.", "The remaining notes are on the crystal's structure and ground state.", "The ground state's two gaps alone don't show whether spin–orbit coupling has inverted the bands.", "Without spin–orbit coupling, the gap in r²SCAN+rVV10 of a compound of Pb, Bi or Po can be far wider than the real one, as it is in PbTe and Bi₂Te₃.", "With spin–orbit coupling a gap in r²SCAN+rVV10 is usually too narrow, unless the bands are inverted, so it needn't be nearer the real one than the gap without."], "caution": "Some of these results are doubtful; see the notes after them.", "structure": {"cell": {"a": 7.302, "c": 21.84}, "sites": [["Bi", "6c", 0, 0, 0.1671], ["Si", "6c", 0, 0, 0.4471], ["Te", "18f", 0.002, 0.3272, 0.591]], "relaxed_in": "r²SCAN+rVV10", "starting_structure": "a calculated one from the Open Quantum Materials Database"}, "values": {"host_band_gap_eV": 1.24, "stable_charges": [0, -1], "transition_levels": [{"charges": "0/-1", "above_valence_band_eV": 0.02, "below_conduction_band_eV": 1.22, "kind": "shallow acceptor"}]}, "ground_state": {"method": "r²SCAN+rVV10", "program": "our DFT code", "energy_above_hull_meV_per_atom": 0, "magnetic_order": "none"}, "notes_on_the_results": {"notes": ["VASP then ran HSE06 on two of the defect's structures and on the perfect cell, with the atoms held. Those are the states that were stable in r²SCAN or might become so, and the hybrid hasn't tested any other charge. The valence-band top is the perfect cell's highest level, moved by r²SCAN's step from its k-point to the true top, and the gap of 1.2 eV is HSE06's by our DFT code. These values leave out spin–orbit coupling, which narrows the ground state's gap by 0.73 eV.", "As the Fermi level rises through the gap, the defect's charge goes from 0 to −1. (0/−1) is shallow: no deeper state of its hole was found, and a hydrogen-like model with a calculated band mass of 0.67 free-electron masses binds it by roughly 0.019 eV. No positive state was found to be stable in the gap.", "Counting from the valence-band top, the study from r²SCAN+rVV10's energies, in the same gap, has (0/−1) shallow, about 0.019 eV from the valence-band top by a hydrogen-like model.", "At a charge of −1, it has 1 Si at 1.71 Å, where Te had 1 Si at 2.52 Å, and lies 1.1 Å off the site.", "In HSE06 some of the charge is in a band at a charge of 0, so that state is left out.", "These further numbers aren't settled. A state at a charge of 0 isn't counted, since some of the charge is in a band. If it is counted, then by HSE06's own states, at 0 and −1, (0/−1) lies 0.21 eV inside the valence band. The energy of so spread a hole depends on the cell. At its one k-point, the perfect crystal's highest filled level lies 0.33 eV below the valence-band top, and the hole gains up to 0.08 eV by exchange with itself."], "on_the_method": {"known_error": "Only two deep acceptors' levels were checked, which were 0.06 and 0.13 eV deeper than measured."}}, "run_times": {"this_property": ["Our DFT code, r²SCAN single point, 2 runs (10 atoms): 7 s (32 k-points) and 12 s (5×5×5 k-mesh) on 4 vCPUs (AMD EPYC).", "Our DFT code, r²SCAN single point with band energies, 3 runs (10 atoms): from 7 s (32 k-points, bands at 4 k-points) to 21 s (32 k-points, bands at 51 k-points) on 4 vCPUs (AMD EPYC), summing to 38 s.", "Our DFT code, HSE06 single point with band energies (10 atoms, 4×4×4 k-mesh, bands at 2 k-points): 1.7 min on 16 vCPUs (AMD EPYC).", "Our DFT code, r²SCAN DFPT Γ-point phonons, permittivity and Born charges with their ground state (10 atoms, 81 k-points, further k-points of its own for the field's response): 97 s on 16 vCPUs (AMD EPYC).", "pydefect, finite-size charge corrections, 10 runs: 2 to 3 s each on 4 vCPUs (AMD EPYC), summing to 21 s.", "Its runs, timed or not, include those on the perfect crystal, and the semilocal search for the defect's structures."]}}